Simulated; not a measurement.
{"formula": "Ba3CuPtO6", "space_group": "C2/c", "property": "orbital make-up of the electronic states", "method": {"name": "r²SCAN+U (U = 3 eV on Cu), with Löwdin's projections of the states", "program": "our DFT code", "known_error": "In our tests on eleven compounds of Cr to Ni, VASP's U, which acts on other orbitals than our DFT code's, gave the d states 1 to 9 points more of the valence edge, in one made the lowest empty state another band's, and moved the d states' centre up by up to 0.4 eV and the anion's p down by up to 0.6 in the five where those were compared, while another choice of orbitals often changes a share by 10 to 60% of itself."}, "notes": ["Our DFT code projects the states on free atoms' orbitals, made orthogonal by Löwdin's method, and our own script averages over energy, so counts and shares are approximate.", "A shell's centre is the mean energy of the middle 80% of its filled states, over all its element's atoms, and its marks are the means around their 10% and 90% points. Its count includes its share of the bonds, so a formally empty shell has one too.", "What a shell has below the lowest energy that is counted, as in the 2s bands of N, O and F, is left out, so its count can be short.", "Energies are from the valence-band top, and states are counted down to −12 eV, or −17 for Ba 5p. A shell may have gaps between its marks, so its centre is a mean and needn't be a level. Weight in a distant band can pull a mark far out, and the centre too.", "The U lowers the filled states of the shell that it acts on and raises the empty ones, so these figures depend on its size.", "The shares of the highest filled and the lowest empty state are means over any states that are degenerate with them. Those within 0.3 eV can differ, since a flatter band nearby can outweigh that state.", "The rest of the states lies in shells that aren't named, such as most elements' outer s, or in no orbital, as between the atoms. Most metals' empty p shells aren't projected on, so their neighbours' counts and shares take in part of that weight.", "The empty d shell of Ba is projected on for the shares, and not for the counts.", "The d shell of Ba is wide enough to take in part of the neighbours' states, so its weight in the filled states can be too high.", "These states are calculated without spin–orbit coupling, which would split Ba 5p and Pt 5d.", "The remaining notes are on the crystal's structure and ground state.", "In our tests on ten oxides and oxychlorides of divalent Cu, the gap in r²SCAN with a U missed measured ones by 0.4 eV on average, and was from 1.0 too narrow to 0.4 too wide.", "r²SCAN+U can choose the wrong magnetic order, or give one to a crystal that really has none.", "Where Cu is beyond divalent, the gap and the moments can be false: r²SCAN with a U gave both to LaCuO₃, whose films are paramagnetic metals (Wang et al., arXiv:2504.07369, 2025)."], "caution": "The crystal's structure or ground state is in some doubt; see the notes after the results.", "structure": {"cell": {"a": 9.672, "b": 10.227, "c": 6.988, "beta": 93.38}, "sites": [["Ba", "4e", 0, 0.1005, 0.25], ["Ba", "8f", 0.1823, 0.4248, 0.3785], ["Cu", "4e", 0, 0.6992, 0.25], ["Pt", "4c", 0.25, 0.25, 0], ["O", "8f", 0.0588, 0.3306, 0.0261], ["O", "8f", 0.1488, 0.0796, 0.9248], ["O", "8f", 0.2047, 0.3119, 0.7249]], "relaxed_in": "r²SCAN+U (U = 3 eV on Cu)", "starting_structure": "a guess, made by putting other elements into another crystal's structure, and relaxing or resizing it with learned potentials"}, "values": {"filled_shells": {"Ba 5p": {"electrons_per_atom": 5.8, "centre_eV": -11.48, "lower_mark_eV": -12.0, "upper_mark_eV": -10.1}, "Cu 3d": {"electrons_per_atom": 9.2, "centre_eV": -4.05, "lower_mark_eV": -5.8, "upper_mark_eV": -2.3}, "Pt 5d": {"electrons_per_atom": 7.7, "centre_eV": -3.62, "lower_mark_eV": -5.8, "upper_mark_eV": -0.3}, "O 2p": {"electrons_per_atom": 5.2, "centre_eV": -2.68, "lower_mark_eV": -5.5, "upper_mark_eV": -0.8}}, "shares_within_0.3_eV_of_the_valence_band_top_percent": {"O 2p": 56, "Pt 5d": 34, "Ba 5d": 4, "Cu 3d": 2, "the rest": 4}, "shares_within_0.3_eV_of_the_conduction_band_bottom_percent": {"Cu 3d": 58, "O 2p": 31, "Ba 5d": 4, "Pt 5d": 1, "the rest": 5}, "shares_of_the_highest_filled_state_percent": {"O 2p": 58, "Pt 5d": 36, "Ba 5d": 3, "Cu 3d": 1, "the rest": 3}, "shares_of_the_lowest_empty_state_percent": {"Cu 3d": 59, "O 2p": 29, "Ba 5d": 5, "Pt 5d": 1, "the rest": 6}}, "ground_state": {"method": "r²SCAN+U", "program": "our DFT code", "energy_above_hull_meV_per_atom": 0, "magnetic_order": "antiferromagnetic"}, "notes_on_the_results": {"notes": ["The highest energy at which Ba 5p holds most of the states is −10.93 eV, and the next band begins 4.65 eV above that.", "The remaining notes are on the crystal's structure and ground state.", "The electrons with a U may settle in several states, and this is the lowest that a search found in this cell."]}, "run_times": {"this_property": ["Our DFT code, r²SCAN+U single point with density of states, 2 runs (22 atoms, 4×4×4 k-mesh, 8×8×8 k-mesh for the density of states, spin-polarised): 3.4 to 3.8 min each on 16 vCPUs (AMD EPYC).", "Of these, the runs added for the analysis of the shells (methods run: r²SCAN+U) used 55 vCPU-minutes.", "Of these, the runs added for the analysis of the band edges (methods run: r²SCAN+U) used 61 vCPU-minutes.", "A calculation may also rest on runs that weren't added for it."]}}